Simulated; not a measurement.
{"formula": "LiCoPO4", "space_group": "Pnma", "property": "electronic permittivity and Born charges", "method": {"name": "HSE06 perturbation theory, with the ions held, on the structure from r²SCAN+U (U = 2.3 eV on Co), in its magnetic order", "program": "dft", "known_error": "In our tests of HSE06 on 15 magnetic insulators, beside four in which it gave no value or didn't finish, the electronic permittivity was typically 6% from the measured one, and no crystal's mean error was much over 10%, except in two compounds of Eu, whose values were 20 and 51% too high."}, "notes": ["The indices and the reflectance, at normal incidence, hold well below the gap and above the vibrations, and the polarisability is by Clausius and Mossotti's relation. A single permittivity is a mean over directions, and the single index and the reflectance follow from the mean electronic permittivity. The principal indices are listed lowest first, and the birefringence is their spread.", "Tensors have x along a and y in the plane of a and b, and a Born tensor is that of the atom at its site's listed position, with a row for each direction of the field. An element's sites are numbered in the structure's order.", "The structure's stability wasn't tested in HSE06.", "The remaining notes are on the crystal's structure and ground state.", "In our tests on oxides, the gap in r²SCAN with a U missed measured ones by 0.5 eV on average, and was about as often too wide as too narrow.", "r²SCAN+U can choose the wrong magnetic order, or give one to a crystal that really has none."], "structure": {"cell": {"a": 10.178, "b": 5.926, "c": 4.704}, "sites": [["Li", "4a", 0, 0, 0], ["Co", "4c", 0.2189, 0.25, 0.4796], ["P", "4c", 0.4049, 0.25, 0.916], ["O", "4c", 0.0454, 0.25, 0.7073], ["O", "4c", 0.402, 0.25, 0.2393], ["O", "8d", 0.1662, 0.5441, 0.2781]], "relaxed_in": "r²SCAN+U (U = 2.3 eV on Co)", "starting_structure": "a measured one from the Crystallography Open Database"}, "values": {"electronic_permittivity": 2.93, "refractive_index": 1.71, "principal_refractive_indices": [1.705, 1.715, 1.716], "birefringence": 0.011, "reflectance_below_the_gap": 0.069, "electronic_polarisability_Å3_per_formula_unit": 6.63, "electronic_permittivity_tensor": [[2.94, 0, 0], [0, 2.94, 0], [0, 0, 2.91]], "born_charges_e": [{"site": "Li", "mean": 1.12, "tensor": [[1.01, -0.21, 0.05], [-0.15, 1.05, -0.09], [0.01, -0.05, 1.31]]}, {"site": "Co", "mean": 2.31, "tensor": [[2.48, 0, 0.09], [0, 2.41, 0], [0.11, 0, 2.04]]}, {"site": "P", "mean": 3.44, "tensor": [[3.49, 0, -0.11], [0, 3.42, 0], [0.18, 0, 3.41]]}, {"site": "O1", "mean": -1.7, "tensor": [[-2.47, 0, -0.19], [0, -1.24, 0], [-0.04, 0, -1.39]]}, {"site": "O2", "mean": -1.65, "tensor": [[-1.4, 0, 0.21], [0, -1.17, 0], [0.21, 0, -2.39]]}, {"site": "O3", "mean": -1.76, "tensor": [[-1.55, 0.34, 0.3], [0.42, -2.23, -0.07], [0.29, 0.02, -1.49]]}]}, "ground_state": {"method": "r²SCAN+U", "program": "dft", "energy_above_hull_meV_per_atom": 0, "magnetic_order": "antiferromagnetic"}, "run_times": {"this_property": ["HSE06 single point (28 atoms, 12 k-points, spin-polarised): 2.4 min on 16 vCPUs (AMD EPYC).", "HSE06 DFPT permittivity and Born charges with their ground state (28 atoms, 12 k-points, further k-points of its own for the field's response, spin-polarised): 4.7 min on 16 vCPUs (AMD EPYC).", "Together these used 1.9 vCPU-hours."]}}